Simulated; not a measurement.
{"formula": "BiGaTe", "space_group": "Cm", "property": "piezoelectric response", "method": {"name": "r²SCAN+rVV10, from the Berry phases and stresses of strained cells, the Born charges and the vibrations at Γ, at 0 K, with the response to a field in r²SCAN", "program": "dft", "known_error": "In our tests of r²SCAN on three crystals like wurtzite, d₃₃ was 2 to 20% from the measured one, and a soft crystal's coefficients, or those whose electrons' and atoms' parts largely cancel, can be much further off."}, "notes": ["The coefficients are the independent ones of one domain, in Voigt's notation, with x along a and y in the plane of a and b. e is for a held strain, and d for a free crystal. Both change sign in the inverted crystal.", "The remaining notes are on the crystal's structure and ground state.", "The ground state's two gaps alone don't show whether spin–orbit coupling has inverted the bands.", "Without spin–orbit coupling, the gap in r²SCAN+rVV10 of a compound of Pb, Bi or Po can be far wider than the real one, as it is in PbTe and Bi₂Te₃.", "With spin–orbit coupling a gap in r²SCAN+rVV10 is usually too narrow, unless the bands are inverted, so it needn't be nearer the real one than the gap without."], "caution": "Some of these results are doubtful; see the notes after them.", "structure": {"cell": {"a": 16.307, "b": 4.151, "c": 6.856, "beta": 115.49}, "sites": [["Bi", "2a", 0, 0, 0], ["Bi", "2a", 0.4931, 0, 0.678], ["Ga", "2a", 0.1836, 0, 0.2512], ["Ga", "2a", 0.674, 0, 0.7872], ["Te", "2a", 0.2502, 0, 0.6809], ["Te", "2a", 0.7798, 0, 0.2101]], "relaxed_in": "r²SCAN+rVV10", "starting_structure": "a calculated one from the Alexandria database"}, "values": {"largest_longitudinal_e_C_per_m2": 0.35, "largest_longitudinal_d_pC_per_N": 13.3, "largest_shear_d_pC_per_N": 16.9, "size_of_hydrostatic_d_pC_per_N": 10.2, "largest_longitudinal_g_mV_m_per_N": 147, "largest_thickness_coupling_k2_percent": 4.7, "largest_shear_thickness_coupling_k2_percent": 2.7, "largest_clamped_film_e31f_C_per_m2": 0.16, "largest_harvesting_figure_GPa": 0.27, "e_C_per_m2": {"e11": 0.32, "e12": -0.06, "e13": 0.04, "e15": 0.04, "e24": 0.13, "e26": 0.05, "e31": 0.08, "e32": 0.09, "e33": 0.06, "e35": 0.13}, "d_pC_per_N": {"d11": 13.3, "d12": -2.0, "d13": -2.8, "d15": -0.2, "d24": 9.6, "d26": 12.9, "d31": 0.1, "d32": 1.0, "d33": 4.4, "d35": 14.5}, "elastic_constants_GPa": {"C11": 28.3, "C12": 8.5, "C13": 13.5, "C22": 66.7, "C23": 15.8, "C33": 39.2, "C44": 19.3, "C55": 12.0, "C66": 7.6, "C15": 0.7, "C25": -3.2, "C35": -9.3, "C46": -4.6}}, "ground_state": {"method": "r²SCAN+rVV10", "program": "dft", "energy_above_hull_meV_per_atom": 52, "magnetic_order": "none"}, "notes_on_the_results": {"notes": ["The longitudinal e is largest in size along (x, y, z) = (0.94, 0.00, 0.33), at +0.35 C/m². Of that, −0.06 comes from the electrons with the atoms held, and +0.41 from the atoms' shifts, to which the vibration at 103 cm⁻¹ (54% Te and 42% Bi, by kinetic energy) gives +0.46.", "A plate's most nearly longitudinal thickness vibration has a coupling k² of up to 4.7%, with the plate's normal along (x, y, z) = (0.94, 0.00, 0.35). Along it, the static permittivity with the cell held is 9.5, and the stiffness against stretching is 30 GPa. A shear thickness vibration's k² is up to 2.7%, with the normal along (x, y, z) = (0.83, 0.55, −0.08). Its motion is along (x, y, z) = (0.81, −0.47, 0.34), with an e of 0.21 C/m² in size and a stiffness at zero field of 16.4 GPa. The static permittivity along that normal is 11.1.", "In a film that its substrate holds in the plane, the transverse coefficient e₃₁,f, which is the charge on its faces for a stretch in the plane, is up to 0.16 C/m² in size, with the film's normal along (x, y, z) = (−0.94, 0.00, 0.33). With that normal, e₃₁,f is +0.16 C/m² for a stretch along (x, y, z) = (0.00, 1.00, 0.00), against +0.08 for one across that. Of the +0.16, +0.35 comes from the electrons with the atoms held, and −0.19 from the atoms' shifts, to which the vibration at 175 cm⁻¹ (66% Ga and 33% Te, by kinetic energy) gives −0.11. The harvesting figure e₃₁,f²/ε is up to 0.27 GPa, with the normal along (x, y, z) = (−0.96, 0.00, 0.27), where the film's relative permittivity is 10.5.", "In size, the largest longitudinal d is 13.3 pC/N, along a. The largest voltage coefficient g of a plate with electrodes on its faces, which is d over the free crystal's permittivity, both along its normal, is 147 mV m/N, along (x, y, z) = (1.00, 0.00, 0.07). The largest shear coefficient of any cut is 16.9 pC/N in size, with the field along (x, y, z) = (−0.44, −0.44, 0.78), and the shear in a plane that contains the field. The hydrostatic coefficient, which is the polarisation that an equal pressure on all sides gives, is 10.2 pC/N in size.", "Spin–orbit coupling may invert the bands, and these values, which leave it out, could then be far off."]}, "run_times": {"this_property": ["r²SCAN+rVV10 finite-difference Γ-point phonons with their ground state (6 atoms, 135 k-points): 51 s on 16 vCPUs (AMD EPYC).", "r²SCAN DFPT permittivity and Born charges with their ground state (6 atoms, 135 k-points, 525-point k-mesh for the density and further k-points of its own for the field's response): 2.4 min on 16 vCPUs (Intel Xeon).", "r²SCAN+rVV10 single point with Berry-phase polarisation, 7 runs (6 atoms, 320 k-points): 8 to 27 s each on 16 vCPUs, summing to 99 s.", "r²SCAN+rVV10 single point with Berry-phase polarisation, 2 runs (6 atoms, 320 k-points): 17 s each on 4 vCPUs (AMD EPYC).", "Together these used 80 vCPU-minutes."]}}